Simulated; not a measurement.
{"formula": "La2CoO4", "space_group": "I4/mmm", "property": "infrared spectrum", "method": {"name": "r²SCAN+U (U = 2.3 eV on Co), from the harmonic vibrations at Γ and the Born charges, with those charges from Berry phases, and with the electronic permittivity in HSE06", "program": "dft", "known_error": "In our tests of r²SCAN on 200 measured infrared and Raman lines of 41 crystals, half of the frequencies were within 1.6% and nine in ten within 7%, soft ones worst, but no intensity was compared with a measurement; none of those tests was on a magnet."}, "notes": ["In our tests HSE06's electronic permittivity was 5% below the measured one in MnO, and 7 to 25% below PBEsol+U's in four oxides.", "By symmetry, the optical modes are 2A1g + 2Eg, seen in Raman spectra alone; 3A2u + 4Eu, seen in infrared spectra alone; and B2u, seen in neither.", "Only a few kinds of bond are examined in naming a mode's motion, so it may also stretch others.", "The magnetic order has less symmetry than the atoms, and the modes are averaged over its domains, so any splitting that it causes is left out.", "The lines are at their harmonic, transverse frequencies. Stability away from Γ wasn't calculated. Intensities are areas, averaged over directions and for a mole of the formula as it's written. A relative one has the largest as 100, and is null where symmetry forbids the line. Brackets give the direction of the field that is absorbed. Only the main shares of the kinetic energy are given.", "The remaining notes are on the crystal's structure and ground state.", "A real form can lie above another if it is made at high pressure or temperature. DFT can also misrank two forms, as r²SCAN puts rutile above anatase, and hcp Co above bcc.", "In our tests on oxides, the gap in r²SCAN with a U missed measured ones by 0.5 eV on average, and was about as often too wide as too narrow.", "r²SCAN+U can choose the wrong magnetic order, or give one to a crystal that really has none."], "caution": "The crystal's structure or ground state is in some doubt; see the notes after the results.", "structure": {"cell": {"a": 3.885, "c": 12.712}, "sites": [["La", "4e", 0, 0, 0.3623], ["Co", "2a", 0, 0, 0], ["O", "4c", 0, 0.5, 0], ["O", "4e", 0, 0, 0.1811]], "relaxed_in": "r²SCAN+U (U = 2.3 eV on Co)", "starting_structure": "a calculated one from the Materials Project"}, "values": {"infrared_active_lines": 7, "strongest_line_cm-1": 235, "its_intensity_km_per_mol": 2035, "total_intensity_km_per_mol": 5938, "highest_polar_longitudinal_frequency_cm-1": 713, "lines": [{"frequency_cm-1": 43, "symmetry": "Eg", "relative_intensity": null, "raman_active": true, "kinetic_energy": "La 90%"}, {"frequency_cm-1": 83, "symmetry": "Eu (⊥ c)", "relative_intensity": 73, "raman_active": false, "kinetic_energy": "O 76%, La 18%"}, {"frequency_cm-1": 158, "symmetry": "A2u (∥ c)", "relative_intensity": 1, "raman_active": false, "kinetic_energy": "Co 79%, La 20%"}, {"frequency_cm-1": 185, "symmetry": "Eu (⊥ c)", "relative_intensity": 3, "raman_active": false, "kinetic_energy": "O 44%, Co 43%"}, {"frequency_cm-1": 217, "symmetry": "Eg", "relative_intensity": null, "raman_active": true, "kinetic_energy": "O 90%"}, {"frequency_cm-1": 234, "symmetry": "A1g", "relative_intensity": null, "raman_active": true, "kinetic_energy": "La 100%"}, {"frequency_cm-1": 235, "symmetry": "A2u (∥ c)", "relative_intensity": 100, "raman_active": false, "kinetic_energy": "O 84%"}, {"frequency_cm-1": 235, "symmetry": "B2u", "relative_intensity": null, "raman_active": false, "kinetic_energy": "O 100%"}, {"frequency_cm-1": 294, "symmetry": "Eu (⊥ c)", "relative_intensity": 70, "raman_active": false, "kinetic_energy": "O 76%, Co 23%"}, {"frequency_cm-1": 431, "symmetry": "A1g", "relative_intensity": null, "raman_active": true, "kinetic_energy": "O 100%", "motion": "stretches Co–O"}, {"frequency_cm-1": 495, "symmetry": "A2u (∥ c)", "relative_intensity": 16, "raman_active": false, "kinetic_energy": "O 98%"}, {"frequency_cm-1": 674, "symmetry": "Eu (⊥ c)", "relative_intensity": 29, "raman_active": false, "kinetic_energy": "O 87%", "motion": "stretches Co–O"}]}, "ground_state": {"method": "r²SCAN+U", "program": "dft", "energy_above_hull_meV_per_atom": 26, "magnetic_order": "antiferromagnetic"}, "notes_on_the_results": {"notes": ["The Born charges, as means over directions and each element's atoms, are 4.20 for La, 1.93 for Co and −2.58 for O. A line's dipole needn't follow from the mean Born charges, since their principal values run from 1.43 to 2.18 for Co and from −3.36 to −2.26 for O.", "The remaining notes are on the crystal's structure and ground state.", "Another structure of this formula, one from the Materials Project in space group Cmce, lies 13 meV per atom below the crystal."]}, "run_times": {"this_property": ["r²SCAN+U finite-difference Γ-point phonons with their ground state (14 atoms, 96 k-points, spin-polarised): 4.2 min on 16 vCPUs (Intel Xeon).", "r²SCAN+U single point with Berry-phase polarisation, 11 runs (14 atoms, 6×6×6 k-mesh, spin-polarised): 8 to 86 s each on 16 vCPUs, summing to 6.2 min.", "HSE06 single point (14 atoms, 36 k-points, spin-polarised): 1.8 min on 16 vCPUs (AMD EPYC).", "HSE06 DFPT permittivity and Born charges with their ground state (14 atoms, 36 k-points, further k-points of its own for the field's response, spin-polarised): 2.7 min on 32 vCPUs (AMD EPYC).", "Together these used 4.7 vCPU-hours."]}}